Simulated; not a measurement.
{"formula": "IrZn3", "space_group": "P6_3/mmc", "property": "Mössbauer parameters", "of": {"nucleus": "193Ir"}, "method": {"name": "r²SCAN", "program": "dft", "known_error": "These runs use's own PAW data, which differ from the ground state's."}, "notes": ["Spin–orbit coupling is left out, which can move the gradients at and beside Ir. In our tests it moved some heavy elements' by next to nothing, and Bi's in Bi₂Se₃ by over half."], "structure": {"cell": {"a": 5.37, "c": 4.361}, "sites": [["Ir", "2c", "1/3", "2/3", 0.25], ["Zn", "6h", 0.8311, 0.6622, 0.25]], "relaxed_in": "r²SCAN", "starting_structure": "a calculated one from the Open Quantum Materials Database"}, "values": {"sites": {"Ir": {"isomer_shift_mm_per_s": -0.5, "quadrupole_splitting_mm_per_s": -0.58, "Vzz_1e21_V_per_m2": -3.75, "asymmetry": 0, "Vzz_axis": "along c"}}}, "ground_state": {"method": "r²SCAN", "program": "dft", "energy_above_hull_meV_per_atom": 42, "magnetic_order": "none"}, "notes_on_the_results": {"notes": ["The parameters are for atoms at rest. Velocities are for the γ ray of 73 keV. The splitting has the sign of eQVzz, for the ground level's tabulated quadrupole moment Q of +751 mb (Stone, IAEA, INDC(NDS)-0833, 2021).", "By Löwdin's projections in the DFT code, Ir's d orbitals hold 8.67 electrons, and dxy + dx²−y² − (dxz + dyz)/2 − dz² is −0.10, with z along the axis of Vzz. These counts move charge from anions to cations, so they compare only between sites with like neighbours, and to about 0.03 electron. A positive imbalance makes Vzz more positive, but uneven p orbitals, which aren't counted, often outweigh it.", "The isomer shift is against Ir metal, from the density at the nucleus by a straight line that is fitted to the measured shifts of 7 sites. So few sites make the known error itself unsure, and five of them are complex ions, which we calculated in salts of our own choice.", "The remaining notes are on the crystal's structure and ground state.", "Another structure of this formula, one from OQMD in space group Pmmn, lies 33 meV per atom below the crystal."]}, "run_times": {"this_property": ["r²SCAN single point with electric field gradients (8 atoms, 4,275 k-points): 26 s on 4 vCPUs (Intel Xeon).", "r²SCAN single point with electric field gradients on a coarser k-mesh as a check (8 atoms, 2,160 k-points): 20 s on 4 vCPUs (Intel Xeon).", "r²SCAN single point (8 atoms, 972 k-points): 27 s on 4 vCPUs (Intel Xeon).", "Together these used 4.9 vCPU-minutes."]}}